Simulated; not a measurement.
{"material": "amorphous Ge₃₀Se₃₆Te₃₄", "nominal_atomic_percent": {"Ge": 30.0, "Se": 36.0, "Te": 34.0}, "how_its_cells_were_made": "A learned potential (a NEP) cooled 6 melts of about 100 atoms (starting temperature 1200 K) at 0.7 K/ps, under 0.3 GPa, and another, PET-MAD, annealed them. VASP, in r²SCAN+rVV10 without spin, then relaxed each glass's atoms and volume at 0 K. The melts were cooled under a load, which was chosen to bring six trial glasses near their measured densities. So fast a quench leaves more disorder than a real glass has, and the composition may really crystallise or unmix.", "cell": "Number 5 of 6. One cell's values scatter about the glass's.", "atoms_in_the_cell": {"Ge": 30, "Se": 36, "Te": 34}, "structure": {"method": "A learned potential's quench, last relaxed in r²SCAN+rVV10 by our DFT code.", "cubic_cell_side_angstrom": 14.916, "positions_angstrom": {"Ge": [[10.06, 12.41, 9.15], [5.67, 12.95, 1.35], [0.01, 2.3, 3.79], [3.22, 9.86, 5.27], [3.04, 2.69, 11.38], [2.97, 4.02, 5.67], [11.38, 5.05, 10.39], [8.76, 7.08, 14.67], [9.14, 4.46, 4.25], [2.51, 6.37, 13.08], [13.04, 11.89, 4.9], [11.84, 8.59, 10.23], [7.25, 1.25, 1.47], [7.12, 10.26, 1.91], [3.91, 11.86, 10.94], [14.04, 7.83, 14.7], [1.75, 7.01, 3.87], [7.88, 0.46, 8.46], [3.06, 7.15, 7.51], [9.08, 4.42, 1.7], [4.9, 8.25, 10.81], [8.5, 7.18, 10.36], [5.91, 2.69, 4.04], [9.51, 8.37, 4.23], [0.05, 3.19, 12.44], [13.22, 2.6, 10.76], [0.85, 4.48, 0.89], [11.45, 1.31, 4.46], [5.62, 1.81, 10.03], [11.89, 9.46, 6.69]], "Se": [[4.71, 8.31, 6.3], [7.52, 12.42, 2.79], [6.71, 14.53, 14.76], [12.62, 7.72, 8.15], [3.33, 1.49, 9.38], [12.81, 11.5, 7.39], [2.97, 4.92, 14.89], [1.27, 8.28, 13.63], [6.94, 2.67, 8.27], [5.69, 10.34, 11.58], [2.59, 9.05, 3.08], [4.02, 1.94, 5.26], [6.41, 7.28, 9.22], [5.2, 10.73, 0.58], [12.09, 6.82, 11.8], [5.47, 2.88, 1.68], [13.15, 4.23, 9.02], [13.94, 4.21, 14.3], [10.5, 6.3, 4.89], [3.8, 4.9, 7.74], [1.7, 1.55, 12.97], [1.58, 2.55, 2.04], [1.78, 11.27, 11.7], [3.51, 5.44, 3.81], [8.08, 6.26, 12.51], [4.71, 11.63, 4.84], [12.94, 9.23, 4.55], [9.53, 5.51, 9.02], [9.54, 9.57, 6.31], [7.62, 11.97, 8.41], [7.5, 0.92, 3.84], [5.27, 3.16, 11.96], [4.8, 6.78, 12.71], [6.82, 14.78, 10.58], [11.11, 3.12, 11.77], [9.56, 9.29, 10.16]], "Te": [[13.39, 14.43, 12.65], [9.11, 9.73, 0.23], [2.39, 12.49, 14.09], [9.87, 2.65, 6.01], [6.9, 5.57, 0.82], [14.76, 14.64, 4.03], [4.36, 13.83, 12.55], [13.26, 10.62, 10.96], [4.37, 12.37, 8.46], [14.24, 10.43, 0.37], [11.09, 9.44, 2.4], [2.82, 13.34, 4.54], [14.62, 6.38, 2.33], [13.07, 0.21, 6.19], [10.91, 5.9, 0.62], [6.75, 4.91, 5.11], [6.97, 8.37, 3.66], [0.51, 3.44, 6.09], [7.22, 13.7, 6.61], [10.4, 0.23, 8.85], [3.44, 14.19, 1.74], [1.84, 13.03, 7.51], [13.89, 0.23, 10.03], [1.54, 4.89, 11.0], [10.39, 12.49, 4.76], [10.64, 14.38, 2.81], [2.54, 8.43, 9.74], [10.66, 14.68, 12.87], [0.73, 7.28, 6.27], [9.4, 2.22, 0.44], [1.05, 10.41, 6.68], [12.11, 10.82, 13.45], [12.61, 3.19, 3.08], [9.52, 12.39, 11.93]]}}, "density": {"method": "The volume that VASP's r²SCAN+rVV10 gave after the learned potential's quench.", "known_error": "It was about 4% under the measured density in 32 chalcogenide glasses and films.", "g_per_cm3": 4.68}, "thermal_conductivity": {"method": "Calculated by the harmonic theory of Allen and Feldman, in r²SCAN+rVV10 without spin, by our plane-wave PAW DFT code. That relaxed the cell's atoms again at its volume, to 0.003 eV/Å, and found its force constants by perturbation theory, at 300 eV and Γ. They were interpolated to 4×4×4 wavevectors, with the long-ranged forces of the Born charges. A mode's diffusivity sums its couplings to the others by the heat flux, and we gave that sum's delta function a Gaussian's standard deviation of 0.34 meV, which is four spacings of the lower half of the modes. The modes have Bose–Einstein statistics, and the structure is frozen at every temperature. Anharmonicity, the long free paths of sound waves, any electrons' heat and a film's interfaces are left out.", "known_error": "It usually reads low, and it failed its check on changes. For about 35 chalcogenide glasses and films at room temperature, it gave a median of about 0.75 of the measured value, and 0.6 to 1.15 for eight in ten. Most bulk selenides read about 0.7, as did Ge₂Sb₂Te₅, the best-measured film, while one laboratory's films and two Te-rich glasses mostly read high. It followed the changes among bulk Ge–Ga–Se glasses, but among like tellurides it did worse than assuming none. Other temperatures are unchecked, and many such glasses soften or crystallise below 600 K.", "at_300_k_w_per_m_k": 0.132, "along_x_y_and_z_at_300_k_w_per_m_k": [0.124, 0.153, 0.119], "by_temperature_w_per_m_k": {"100 K": 0.121, "150 K": 0.127, "200 K": 0.13, "250 K": 0.131, "300 K": 0.132, "400 K": 0.133, "500 K": 0.133, "600 K": 0.133}}, "dielectric_response": {"method": "Perturbation theory in r²SCAN+rVV10 by our DFT code, on one shifted k-point, with the ions' part from the harmonic modes at Γ. One soft mode can dominate that part in a cell.", "known_error": "These weren't checked against measurements, and defect levels in a quenched cell's gap can inflate them. In 99 chalcogenide cells the electronic constant was a median 6% above that of a method in VASP, and the static one 9%. In this cell, the program warned that the k-points may be too few for this response.", "electronic_dielectric_constant": 9.08, "static_dielectric_constant": 13.9, "mean_born_charges_e": {"Ge": 2.22, "Se": -1.43, "Te": -0.44}}, "run_times": ["r²SCAN+rVV10 relaxation, perturbation theory with a field and Allen–Feldman sums in our DFT code (100 atoms): 2,931 s on 16 vCPUs (AMD EPYC)."]}